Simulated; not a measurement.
{"formula": "Pd2AuAl2", "space_group": "P4/mbm", "property": "Mössbauer parameters", "of": {"nucleus": "197Au"}, "method": {"name": "r²SCAN", "program": "dft", "known_error": "Those of linear gold(I) were 11 to 38% too small, and those of square-planar gold(III) up to 1.9 mm/s off, most of all where the measured one is near zero."}, "notes": ["Spin–orbit coupling is left out, which can move the gradients at and beside Au. In our tests it moved some heavy elements' by next to nothing, and Bi's in Bi₂Se₃ by over half."], "values": {"sites": {"Au": {"isomer_shift_mm_per_s": null, "quadrupole_splitting_mm_per_s": 1.04, "Vzz_1e21_V_per_m2": 9.81, "asymmetry": 0, "Vzz_axis": "along c (towards a neighbouring Au)"}}}, "structure": {"cell": {"a": 7.287, "c": 2.87}, "sites": [["Pd", "4g", 0.1382, 0.6382, 0], ["Au", "2a", 0, 0, 0], ["Al", "4h", 0.3411, 0.8411, 0.5]], "relaxed_in": "r²SCAN", "starting_structure": "a calculated one from the Alexandria database"}, "ground_state": {"method": "r²SCAN", "program": "dft", "energy_above_hull_meV_per_atom": 74, "magnetic_order": "none"}, "notes_on_the_results": {"notes": ["The parameters are for atoms at rest. Velocities are for the γ ray of 77.3 keV. The splitting has the sign of eQVzz, for the ground level's tabulated quadrupole moment Q of +547 mb (Stone, IAEA, INDC(NDS)-0833, 2021).", "At Au the isomer shift comes out as +0.59 mm/s.", "At Au, a coarser mesh of k-points changes the quadrupole splitting by 0.07 mm/s.", "By Löwdin's projections in the DFT code, Au's d orbitals hold 9.68 electrons, and dxy + dx²−y² − (dxz + dyz)/2 − dz² is −0.03, with z along the axis of Vzz. These counts move charge from anions to cations, so they compare only between sites with like neighbours, and to about 0.03 electron. A positive imbalance makes Vzz more positive, but uneven p orbitals, which aren't counted, often outweigh it.", "The isomer shift is against a source in Pt, from the density at the nucleus by a straight line that is fitted to the measured shifts of 12 sites. It misses those by nearly a fifth of their range, so the shift isn't given as a value."]}, "run_times": {"this_property": ["r²SCAN single point with electric field gradients (10 atoms, 2,592 k-points): 61 s on 4 vCPUs (Intel Xeon).", "r²SCAN single point with electric field gradients on a coarser k-mesh as a check (10 atoms, 1,274 k-points): 20 s on 4 vCPUs (Intel Xeon).", "r²SCAN single point (10 atoms, 550 k-points): 29 s on 4 vCPUs (Intel Xeon).", "Together these used 7.3 vCPU-minutes."]}}